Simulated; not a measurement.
{"step": "Ru(cymene)(tmm)* → Ru(cymene)* + tmm*", "covered_by": "NH*, 12 in the cell, or 7.5 a nm²", "abbreviations": {"tmm": "trimethylenemethane, C4H6", "cymene": "p-cymene, C10H14"}, "face": "Ru(0001)", "about": "Part of a network of reactions for the thermal atomic layer deposition of Ru on itself. The slab was cut from the crystal at rev-vdW-DF2's lattice (a = 2.711, c = 4.276 Å), and is 6.4 Å thick, with its lowest 50% of atoms held. In rev-vdW-DF2's tests of this slab with Cl, CO and an adatom, a finer k-mesh than the energies' moved an energy of adsorption by up to 0.01 eV (0.5%), a wider cell (where the site was the same) by 0.01 eV (0.6%), and more held layers by 0.07 eV (3.3%), where the percentages are of those energies' mean size.", "method": "Plane-wave PAW DFT in our DFT code. rev-vdW-DF2 made the structures and vibrations, from starts that learned potentials proposed, and r²SCAN+rVV10, optB88-vdW and RPBE are single points on those structures. optB88-vdW is close kin to rev-vdW-DF2, so their agreement shows little. RPBE has no dispersion, so it binds large fragments too weakly, to the slab and to each other. A star marks what is adsorbed. Energies are electronic, with no zero-point energy unless they say so. PET-MAD ran with D3 dispersion. The slab is Ru100, with its lowest 50 atoms held, in a cell of 1.59 nm² by 27.5 Å, with a dipole correction. Its k-mesh is 2×2 shifted for structures and 3×3 shifted for energies, which are extrapolated from a Gaussian smearing of 0.2 eV. Each energy had a search for lower electronic states. rev-vdW-DF2's also tested for a magnet, and the other methods have spin only where it found one. In a bond or a structure the slab's atoms are marked (s) and the layer's (l), and z is from the slab's highest atom under the layer alone. Atoms count as bonded within 1.22 times the sum of their covalent radii plus 0.1 Å, and hollows of different stacking aren't told apart. Wavenumbers are with the slab held still, so by the reduced mass the stretch of a bond to one of its atoms is too low, by up to about half where that atom is much the lighter. The layer is held still too, so the stretch of a heavy atom's bond to one of its light atoms can be several times too low. The layer's copies are spectators, and whatever the equation names is added to them. Every structure has that same count, which stay whole on the slab but are arranged anew, and its energy is taken against the layer alone, as its own search arranged it, which needn't be the lowest way. What is added can squeeze the spectators into the rest of a small cell, which can cost more than on a wide face at this coverage. Only a metal atom that is added, bare or in a complex, may bond to spectators, and not if one of its ligands is their like. Any other bond to one counts as another species, and so as another step. Whether such a layer would form, or last at a process's temperature, isn't tested here. Each reactant and product is at its lowest found, in a cell of its own with the whole layer. But Ru(cymene)(tmm)* was sought by landing the free molecule, so a lower form may lie behind a barrier. A path may pass through such a form, and the values still count from the given one.", "the_layer_alone_in_rev-vdW-DF2": {"copies_by_their_bonds": {"N to 3 Ru": 12}}, "search": "The learned potential PET-MAD began 64 scans, tried tops in 32 further arrangements of the spectators, and refined the lowest. DFT tried 3 of its lowest paths, and a lower one may exist. Moves between sites, of the spectators too, are taken to be faster than the step.", "known_errors": ["Against 15 barriers of small molecules on Ru, Rh, Ir and NiAl, derived from measurements (three are those of functionals that match molecular beams, one of them RPBE), the mean absolute error was 0.41 eV (46% of the mean size) in rev-vdW-DF2, 0.50 (55%) in r²SCAN+rVV10, 0.35 (39%) in optB88-vdW and 0.16 (18%) in RPBE. On average rev-vdW-DF2 put the 7 from the gas 0.56 eV (77%) too low, the 5 splittings on the surface 0.29 eV (31%) too low and the 3 recombinations 0.28 eV (22%) too high. In rev-vdW-DF2, 29 differences between them of over 0.2 eV (0.87 on average) were 58% off, and 86% had the right sign. So rev-vdW-DF2 missed our pass mark (0.2 eV and 25%, with differences under 50% off and 85% right in sign). RPBE met it. Trends between faces are barely tested. No measured case had a halogen, a precursor or a large ligand, or was on Mo or a silicide.", "In all 26 whole reactions that were checked against tabulated enthalpies (of metal halides, carbonyls and RuO₄), all four methods put the way from the gaseous precursor to the film too far uphill, by a mean 1.6 to 1.9 eV a molecule (47% to 57% of the mean size). Their spread doesn't show this error, and how it's shared among the steps is unknown.", "That check is of clean faces. Among spectators only two values were checked, water's binding among O on Ru and CO's barrier to burning among O on Rh (with 0.44 of a layer, against the measured 0.5), and the mean absolute error was 0.18 eV (20% of the mean size) in rev-vdW-DF2, 0.33 (37%) in r²SCAN+rVV10, 0.18 (21%) in optB88-vdW and 0.27 (30%) in RPBE. These are too few for a pass.", "A lower arrangement may exist. A fragment that is no step's reactant has seldom had such a start.", "Of 161 random states and tops on covered faces, a search twice as long from another seed found one lower by over 0.1 eV for 29 (18%), by 1.12 eV at most, and only a higher one for 25. It found one for 1 of the 2 that had none.", "In 14 random cases with no spin in the narrower cells, VASP's r²SCAN+rVV10 gave the saddles' heights over their two ends within 0.008 eV of this program's on average (1.0% of their mean size), and 0.04 eV at worst."], "outcome": "On the lowest proposed path DFT couldn't converge this step's saddle, so the barrier is only an estimate, which may be too high or too low. The top is no stationary point: DFT relaxed it with its reacting coordinates held where PET-MAD's path was highest, and with springs on any other bond within the adsorbate that was about to part. ", "in_rev-vdW-DF2": {"apart": {"Ru(cymene)(tmm)*": "it lies clear of the slab"}, "at_the_top": {"bonds_to_the_slab_Å": {"Ru1–Ru(s)": [2.57, 2.63, 2.89], "C6–Ru(s)": [2.28], "C9–Ru(s)": [2.19]}, "own_bonds_Å": {"C2–C5": 1.36, "C5–C6": 1.49, "C5–C9": 1.5, "C12–C16": 1.5, "Ru1–C17": 2.12, "C16–C17": 1.45, "Ru1–C19": 2.39, "C17–C19": 1.45, "C19–C21": 1.43, "C21–C22": 1.52, "C22–C24": 1.54, "C22–C28": 1.53, "C21–C32": 1.39, "C16–C34": 1.39, "C32–C34": 1.41}, "bader_charge_e": -0.13, "bader_charges_e": {"Ru1": 0.61, "C2": -0.14, "C5": -0.01, "C6": -0.14, "C9": -0.14, "C12": 0.02, "C16": -0.04, "C17": -0.12, "C19": -0.14, "C21": -0.02, "C22": 0.08, "C24": 0.01, "C28": 0.02, "C32": -0.04, "C34": -0.03}, "work_function_eV": {"the_layer_alone": 3.15, "with_it": 3.4}, "wavenumbers_cm-1": "49 62 64 76 89 100 113 127 139 146 158 161 201 205 217 227 245 279 282 283 308 316 339 344 379 438 453 472 502 531 578 614 616 652 668 691 700 747 779 790 802 808 829 869 885 899 918 940 946 963 974 990 1010 1020 1024 1032 1079 1092 1100 1123 1145 1177 1200 1258 1264 1287 1306 1313 1348 1358 1366 1369 1370 1419 1423 1428 1436 1438 1443 1443 1452 1459 1516 1541 1546 2890 2902 2909 2929 2934 2935 2955 2960 2989 2992 2996 3006 3006 3010 3024 3055 3057 3071 3093 3126", "to_the_nearest_spectators_Å": ["Ru1–N(l) 2.00", "Ru1–N(l) 2.06", "H29–H(l) 2.09"]}}, "notes": ["Ru(cymene)(tmm)* is bound differently on the clean face (C to 1 Ru (×3); H to 1 Ru), so the two faces' values are of unlike states.", "The clean face's top is no saddle.", "The two faces' tops are bound in unlike ways, so their difference includes a change of path.", "In RPBE the reactant lies above the free molecule at this structure, so barriers and rates from that state mean little there."], "run_times": ["a search for a fragment's layers with the learned potential PET-MAD (162 atoms): 2,599 s on 16 vCPUs (AMD EPYC).", "anneals by molecular dynamics, and relaxations with a learned potential, and not DFT (124 atoms): 93 s on one shared H100.", "relaxations with a learned potential, and not DFT (124 atoms): 1 s on one shared H100.", "rev-vdW-DF2 relaxation of a slab in our DFT code, 5 runs (124 atoms): 105 to 140 s each on 16 vCPUs (AMD EPYC).", "rev-vdW-DF2 single point on a slab in our DFT code, with a search for lower electronic states, 5 runs (124 atoms): 66 to 1,988 s each on 16 vCPUs (AMD EPYC, Intel Xeon).", "a search for a fragment's poses with the learned potential PET-MAD (135 atoms): 1,266 s on 16 vCPUs (AMD EPYC).", "a search for a step's saddles with the learned potential PET-MAD, 2 runs (135 to 159 atoms): 7,421 to 10,073 s each on 16 vCPUs (AMD EPYC).", "a search for a fragment's poses among spectators with the learned potential PET-MAD (159 atoms): 1,020 s on 16 vCPUs (AMD EPYC).", "rev-vdW-DF2 search for a saddle and its ends in our DFT code, with the learned potential PET-MAD choosing the steps (159 atoms): 37,425 s on 16 vCPUs (AMD EPYC).", "r²SCAN+rVV10 single point on a slab in our DFT code, with a search for lower electronic states, 3 runs (124 to 159 atoms): 358 to 769 s each on 16 vCPUs (AMD EPYC, Intel Xeon).", "optB88-vdW single point on a slab in our DFT code, with a search for lower electronic states, 3 runs (124 to 159 atoms): 111 to 190 s each on 16 vCPUs (AMD EPYC).", "RPBE single point on a slab in our DFT code, with a search for lower electronic states, 3 runs (124 to 159 atoms): 73 to 140 s each on 16 vCPUs (AMD EPYC, Intel Xeon).", "rev-vdW-DF2 single point on a slab in our DFT code, with a search for lower electronic states (159 atoms): 389 s on 32 vCPUs (AMD EPYC).", "a run of our DFT code that needed more memory, 6 runs (159 atoms): 400 to 2,016 s each on 16 vCPUs (AMD EPYC, Intel Xeon).", "rev-vdW-DF2 force constants of an adsorbate by finite differences in our DFT code, 6 runs (159 atoms): 1,304 to 3,689 s each on 32 vCPUs (AMD EPYC, Intel Xeon)."]}